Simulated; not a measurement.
{"formula": "Mg6AuGa2", "space_group": "P-62m", "property": "Bader charges", "method": {"name": "r²SCAN, with Bader's analysis of the density", "program": "our DFT code", "known_error": "In our tests on over 100 crystals, our DFT code's and VASP's mean charges of an element differed by 0.01 e in the median, and by about 0.3 e at most, in perchlorates, where our DFT code's match a calculation with all the electrons."}, "notes": ["A Bader charge is not an oxidation state: in a salt it's usually smaller, and in an alloy it also counts how the atoms share the space.", "Our own script averages the atoms' charges, and gives any maximum of the density on a bond between two like atoms of a non-metal or metalloid to those atoms.", "Electrons between the atoms, as in an electride, count as an atom's unless the density has a maximum there.", "The values leave out spin–orbit coupling."], "structure": {"cell": {"a": 7.761, "c": 3.374}, "sites": [["Mg", "3f", 0.3802, 0, 0], ["Mg", "3g", 0.7255, 0, 0.5], ["Au", "1a", 0, 0, 0], ["Ga", "2d", "1/3", "2/3", 0.5]], "relaxed_in": "r²SCAN", "starting_structure": "a calculated one from the Alexandria database"}, "values": {"mean_charges_e": {"Mg": 1.47, "Au": -3.5, "Ga": -2.66}, "mean_basin_volumes_Å3": {"Mg": 7.4, "Au": 46.1, "Ga": 42.6}}, "ground_state": {"method": "r²SCAN", "program": "our DFT code", "energy_above_hull_meV_per_atom": 5, "magnetic_order": "none"}, "run_times": {"this_property": ["Our DFT code, r²SCAN single point with Bader charges (9 atoms, 735 k-points): 27 s on 4 vCPUs (AMD EPYC)."]}}